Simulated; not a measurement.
{"formula": "LaY4Mg5", "space_group": "P4/mmm", "property": "magnetic moments under pressure", "method": {"name": "r²SCAN, from cells of slightly less and more volume with the shape and atoms relaxed, at 0 K", "program": "dft", "known_error": "In our tests of r²SCAN on three strongly magnetic metals, the net moment's fall with pressure was within 12% of the measured one in two of them, but three times too small in YFe₂, and in 29 crystals whose d ln m/d ln V was 1 or more, another meta-GGA found no magnetic order in half, and typically differed by a factor of two in the rest."}, "caution": "The crystal's structure or ground state is in some doubt; see the notes after the results.", "values": {"log_moment_slope_with_log_volume": 1.75, "hydrostatic_bulk_modulus_GPa": 40.9}, "structure": {"cell": {"a": 3.815, "c": 19.556}, "sites": [["La", "1a", 0, 0, 0], ["Y", "2g", 0, 0, 0.2067], ["Y", "2g", 0, 0, 0.4023], ["Mg", "1d", 0.5, 0.5, 0.5], ["Mg", "2h", 0.5, 0.5, 0.1103], ["Mg", "2h", 0.5, 0.5, 0.304]], "relaxed_in": "r²SCAN", "starting_structure": "a calculated one from the Alexandria database"}, "ground_state": {"method": "r²SCAN", "program": "dft", "energy_above_hull_meV_per_atom": 5, "magnetic_order": "ferrimagnetic", "kind_of_order_is_decided_in_this_method": false}, "notes_on_the_results": {"notes": ["With 2% less and more volume (steps of 0.02 in ln V), and the shape and atoms relaxed, in the same magnetic order, the pressure changes by +0.84 and −0.79 GPa, which is a bulk modulus of 40.9 GPa. Each 1% of volume changes a by 0.34% and c by 0.31%.", "The integral of the spin density's size, which is 0.12 μB per atom, changes by −3.39% when squeezed and by +3.62% when stretched, so d ln m/d ln V is 1.75. The net moment changes by −0.018 and +0.016 μB per formula unit.", "The remaining notes are on the crystal's structure and ground state.", "The magnetic order is undecided, since a rougher run with opposed spins, which are slight within the atomic spheres, ended near or below parallel spins and wasn't followed up. DFT often gives a metal weak moments that the real one lacks, so this one's may not be real."]}, "run_times": {"this_property": ["r²SCAN relaxation in a fixed cell, 5 runs (10 atoms, 324 k-points, spin-polarised): from 21 s (1 step) to 43 s (3 steps) on 16 vCPUs (AMD EPYC), summing to 2.8 min."]}}